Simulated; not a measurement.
{"title": "The residual resistivity of NiSi2 (fluorite) with Ge on sites of Si, 5.8 for each 100 of all its sites, which is 9% of its Si sites", "composition, at.%": {"Ni": 33.3, "Si": 60.9, "Ge": 5.8}, "the perfect crystal": "NiSi2 (fluorite), Fm-3m (225)", "series": ["The residual resistivity of NiSi2 (fluorite) with Ge on sites of Si", "The residual resistivity of NiSi2 (fluorite) with defects, about 6 for each 100 of all the crystal's sites", "The residual resistivity of silicides with Ge on sites of Si, about 6 for each 100 of all the crystal's sites"], "method": "The Kubo–Greenwood formula, summed by our own script on the levels and velocities of plane-wave PAW DFT in VASP 6.6.1, in r²SCAN, PBEsol and LDA, all on structures that PBEsol relaxed at 400 eV on 2×2×2 k-points. Each method has one self-consistent run on each cell, on 8 other inequivalent k-points, at 400 eV, with a Gaussian smearing of 0.1 eV and the PBE PAW datasets Si, Ni and Ge. These cells have no spin, since PBEsol, begun with parallel moments, had kept none over 0.15 μB by the end of its relaxation, though its iterations can lose weak ones. A periodic cell conducts perfectly by itself, so each one's conductivity, as a mean over directions, was summed with an added scattering rate η of 0.1 to 0.5 eV (a Lorentzian's half width), and fitted to 1/(ρ + aη) + cη. The result is the cells' mean ρ, and the extrapolation is our own. The atoms are at rest, so it leaves out phonons, as well as grain boundaries, surfaces, spin–orbit coupling and localisation beyond the cell.", "structures found by": "Three supercells of different shapes each had 69 Ni and 138 Si sites. In each, 12 random Si atoms were replaced by Ge. Each cell was shaken and relaxed on the learned potential PET-MAD, and PBEsol then relaxed its atoms and its cell. The disorder is frozen in, and wasn't annealed. We didn't calculate whether the crystal would hold so much, or would hold it in this form, so a real film may instead have other defects, clusters or a second phase.", "our tests": "We compared about 680 of our results with about 3 defects for each 100 sites, in PBEsol, with the dilute limit by another method and program, which they needn't match exactly. In hosts with ample carriers, about 530 defects with no spin gave a median of 0.99 times that limit, with four fifths between 0.78 and 1.22 times, and all between 0.3 and 2.5. Another 70 weak scatterers, whose limit is under 5 µΩ·cm, gave 0.8 to 2.3 times, and 34 that were run with spin 0.2 to 1.9. In semimetals and other hosts with few carriers, 46 gave 0.1 to 3.3 times. That leaves out the cases that we call unresolved and ten whose guests lay in another place, and no larger amount was compared. The functionals share these errors, so their spread is no bound on them.", "lab check": "This method narrowly passed its lab check on crystals. r²SCAN (or PBEsol, for three with moments) was off by a factor of 1.32 on average, where our limit for passing is 1.35, against the measured residual resistivities of 21 crystals with 2 to 26% of vacancies or solutes. It gave 0.6 to 1.3 times the measured value, but 3.5 times for one nitride whose perfect crystal is unstable. It put in the right order all ten pairs that differ only in amount, and whose measured values differ by over 20%. None had interstitials or exchanged atoms, and none was of NiAl, TiN, Ru, Mo, Rh or Ir.", "doubts": ["The perfect crystal should give zero, but gives 1.5 µΩ·cm in r²SCAN, 0.89 µΩ·cm in PBEsol and 0.79 µΩ·cm in LDA, as the fit can take low transitions between a crystal's own bands for scattering. This value may be too high by about as much.", "Some of these results are doubtful; see the notes after them."], "the methods' range, as % of their mean": 14, "each element's rough share of the states at the Fermi level within the atoms' spheres, in r²SCAN, %": {"Ni": 65, "Si": 30, "Ge": 5}, "the first cell": {"vectors, Å": [[5.386, -8.095, 8.1], [-10.844, -8.157, -2.715], [8.102, -8.123, -10.843]], "atoms, Å": [["Si", 1.3, -14.93, -9.49], ["Si", 4.03, -12.18, -6.78], ["Si", 4.02, -12.19, -9.47], ["Si", 6.73, -9.46, -6.77], ["Si", 6.75, -9.46, -9.48], ["Si", -1.38, -14.95, -9.48], ["Si", 1.31, -17.61, -6.79], ["Si", 4.03, -14.88, -4.08], ["Si", 4.01, -14.9, -6.8], ["Si", 6.73, -12.16, -4.07], ["Si", 6.72, -12.18, -6.79], ["Si", -1.39, -17.62, -6.79], ["Si", -1.4, -17.62, -9.49], ["Si", 1.34, -14.91, -6.77], ["Si", 4.01, -17.59, -4.1], ["Si", 6.74, -14.86, -1.39], ["Si", 6.72, -14.88, -4.09], ["Si", 9.44, -12.16, -1.39], ["Si", 9.44, -12.16, -4.08], ["Si", 1.32, -17.6, -4.09], ["Si", 6.73, -17.58, -1.4], ["Si", 4.04, -6.78, -6.78], ["Si", 9.44, -14.87, -1.39], ["Si", 1.3, -20.32, -4.13], ["Si", 4.02, -17.56, -1.41], ["Si", 1.36, -9.49, -6.78], ["Si", -1.4, -14.92, -6.79], ["Si", 1.35, -12.21, -4.07], ["Si", 1.33, -12.2, -6.79], ["Si", 4.04, -9.47, -4.08], ["Si", 4.03, -9.48, -6.79], ["Si", -4.09, -14.92, -6.78], ["Si", -4.1, -14.96, -9.5], ["Si", -1.38, -12.23, -6.75], ["Si", 1.31, -14.9, -4.1], ["Si", 4.04, -12.17, -1.38], ["Si", 4.03, -12.19, -4.09], ["Si", 6.75, -9.46, -1.38], ["Si", 6.74, -9.47, -4.09], ["Si", -1.38, -14.91, -4.08], ["Si", 1.3, -17.57, -1.41], ["Si", 4.02, -14.87, 1.31], ["Si", 4.03, -14.89, -1.4], ["Si", 6.74, -12.18, 1.29], ["Si", 6.74, -12.17, -1.39], ["Si", -1.39, -17.6, -1.43], ["Si", -1.42, -17.6, -4.11], ["Si", 1.33, -14.88, -1.39], ["Si", 6.74, -14.88, 1.31], ["Si", -6.77, -12.25, -6.78], ["Si", 9.42, -12.16, 1.31], ["Si", -4.09, -9.49, -6.77], ["Si", -4.09, -12.22, -6.76], ["Si", -1.37, -9.49, -4.05], ["Si", 1.34, -6.8, -4.07], ["Si", -1.39, -12.2, -4.08], ["Si", 1.36, -9.48, -1.4], ["Si", 1.34, -9.49, -4.08], ["Si", 4.07, -6.76, -1.37], ["Si", 4.03, -6.79, -4.07], ["Si", -4.08, -12.21, -4.07], ["Si", -1.41, -14.89, -1.4], ["Si", 1.36, -12.21, 1.29], ["Si", 1.33, -12.19, -1.4], ["Si", 4.08, -9.45, 1.32], ["Si", 4.04, -9.48, -1.39], ["Si", -4.11, -14.92, -1.4], ["Si", -4.11, -14.91, -4.09], ["Si", -1.39, -12.21, -1.41], ["Si", 1.32, -14.89, 1.28], ["Si", 4.05, -12.18, 4.05], ["Si", 4.04, -12.17, 1.3], ["Si", 6.71, -9.43, 4.04], ["Si", 6.74, -9.45, 1.31], ["Si", -1.41, -14.9, 1.31], ["Si", -6.79, -9.5, -4.05], ["Si", -4.09, -9.52, -4.08], ["Si", -1.36, -6.81, -1.35], ["Si", -1.33, -6.78, -4.08], ["Si", 1.35, -4.07, -1.35], ["Si", -4.1, -12.19, -1.39], ["Si", -1.41, -9.47, 1.34], ["Si", -1.39, -9.48, -1.38], ["Si", 1.35, -6.77, 1.32], ["Si", 1.33, -6.77, -1.37], ["Si", -6.76, -12.2, -1.38], ["Si", -6.81, -12.22, -4.08], ["Si", -4.08, -9.5, -1.36], ["Si", 1.33, -9.46, 4.07], ["Si", 4.08, -6.76, 4.06], ["Si", 4.05, -6.75, 1.33], ["Si", -4.12, -12.2, 1.34], ["Si", -1.42, -14.89, 4.04], ["Si", 4.04, -9.46, 6.78], ["Si", 4.04, -9.45, 4.04], ["Si", -4.11, -14.89, 4.06], ["Si", -4.11, -14.89, 1.32], ["Si", -1.42, -12.18, 4.07], ["Si", -9.5, -9.5, -4.07], ["Si", -6.79, -6.8, -1.34], ["Si", -6.81, -9.51, -1.35], ["Si", 4.02, -14.91, -9.49], ["Si", -4.09, -6.81, -1.33], ["Si", 6.71, -12.19, -9.48], ["Si", -1.34, -4.05, -1.35], ["Si", -9.5, -9.48, -1.35], ["Si", -4.1, -9.48, 1.34], ["Si", 6.7, -14.87, -6.78], ["Si", -1.4, -6.76, 1.33], ["Si", 9.45, -12.14, -6.75], ["Si", 1.32, -17.62, -9.49], ["Si", 4.0, -20.32, -6.8], ["Si", 6.72, -17.56, -4.08], ["Si", -1.41, -9.46, 4.04], ["Si", 9.44, -14.87, -4.06], ["Si", 1.31, -20.32, -6.79], ["Si", -6.79, -12.19, 1.35], ["Si", 4.01, -17.59, -6.78], ["Si", 6.68, -20.3, -4.1], ["Si", 4.03, -9.48, -9.48], ["Si", 9.43, -17.55, -4.09], ["Si", 12.12, -14.88, -1.39], ["Si", 12.15, -14.87, -4.09], ["Si", 4.01, -20.31, -4.11], ["Si", -1.37, -14.94, -12.21], ["Si", 1.34, -12.2, -9.48], ["Ni", -0.04, -16.29, -10.84], ["Ni", 2.63, -13.59, -10.8], ["Ni", 5.41, -10.79, -10.79], ["Ni", -0.03, -18.96, -8.14], ["Ni", 2.67, -16.26, -8.14], ["Ni", 5.36, -13.54, -8.14], ["Ni", 8.06, -10.79, -8.1], ["Ni", 2.66, -18.95, -5.45], ["Ni", 5.35, -16.23, -5.43], ["Ni", 8.05, -13.49, -5.4], ["Ni", 5.39, -18.91, -2.77], ["Ni", 8.08, -16.22, -2.73], ["Ni", 10.79, -13.52, -2.74], ["Ni", -2.74, -13.64, -10.91], ["Ni", -2.74, -16.28, -8.13], ["Ni", 0.0, -13.6, -8.1], ["Ni", 2.68, -10.83, -8.13], ["Ni", 5.38, -8.12, -8.13], ["Ni", -0.04, -16.26, -5.44], ["Ni", 2.68, -13.54, -5.44], ["Ni", 5.37, -10.82, -5.44], ["Ni", -0.08, -18.93, -2.8], ["Ni", 2.66, -16.23, -2.76], ["Ni", 5.38, -13.52, -2.74], ["Ni", 8.09, -10.81, -2.74], ["Ni", 5.42, -16.2, -0.07], ["Ni", 8.09, -13.52, -0.05], ["Ni", -5.48, -13.63, -8.11], ["Ni", -2.77, -10.83, -8.11], ["Ni", -2.74, -13.57, -5.42], ["Ni", 0.02, -10.88, -5.39], ["Ni", 2.69, -8.14, -5.43], ["Ni", -2.76, -16.25, -2.75], ["Ni", -0.03, -13.56, -2.75], ["Ni", 2.7, -10.84, -2.74], ["Ni", 5.4, -8.13, -2.73], ["Ni", -0.02, -16.21, -0.08], ["Ni", 2.69, -13.53, -0.06], ["Ni", 5.4, -10.82, -0.05], ["Ni", 5.37, -13.55, 2.63], ["Ni", 8.09, -10.8, 2.61], ["Ni", -5.42, -10.89, -5.39], ["Ni", -2.71, -8.14, -5.42], ["Ni", -5.44, -13.56, -2.74], ["Ni", -2.74, -10.85, -2.72], ["Ni", -0.01, -8.14, -2.72], ["Ni", 2.71, -5.45, -2.69], ["Ni", -2.8, -13.57, -0.07], ["Ni", -0.03, -10.83, -0.11], ["Ni", 2.74, -8.09, -0.06], ["Ni", -2.79, -16.22, 2.71], ["Ni", -0.08, -13.57, 2.65], ["Ni", 2.77, -10.81, 2.66], ["Ni", 5.4, -8.09, 2.67], ["Ni", 5.36, -10.77, 5.42], ["Ni", -8.13, -10.83, -2.74], ["Ni", -5.47, -8.18, -2.67], ["Ni", -2.62, -5.46, -2.67], ["Ni", -5.44, -10.84, -0.01], ["Ni", -2.74, -8.15, -0.01], ["Ni", -0.05, -5.45, -0.03], ["Ni", -5.44, -13.55, 2.7], ["Ni", -2.79, -10.81, 2.72], ["Ni", -0.1, -8.11, 2.69], ["Ni", 2.77, -5.39, 2.71], ["Ni", -2.76, -13.55, 5.4], ["Ni", -0.1, -10.75, 5.41], ["Ni", 2.73, -8.13, 5.44], ["Ni", -2.74, -16.28, -13.55], ["Ge", 1.27, -20.33, -1.4], ["Ge", -1.36, -12.22, -9.5], ["Ge", -1.34, -9.5, -6.79], ["Ge", 1.35, -4.06, -4.08], ["Ge", -1.4, -17.6, 1.31], ["Ge", -4.08, -6.81, -4.04], ["Ge", -1.41, -12.17, 1.31], ["Ge", 1.33, -9.47, 1.32], ["Ge", -4.07, -4.07, -1.32], ["Ge", 1.32, -12.15, 4.01], ["Ge", 1.33, -4.06, 1.35], ["Ge", 1.33, -6.75, 4.05]]}, "notes_on_the_results": {"doubts": ["In r²SCAN, PBEsol and LDA a higher range of η moves the value by over 20%."]}, "run_times": ["relaxations with the learned potential PET-MAD, and not DFT, 4 runs (207 atoms): 23 to 50 s each on 4 vCPUs (AMD EPYC, Intel Xeon).", "PBEsol test for moments, in VASP, 4 runs (207 atoms): 1,088 to 2,070 s each on 32 vCPUs (AMD EPYC, Intel Xeon).", "PBEsol relaxation, in VASP, 4 runs (207 atoms): 783 to 2,828 s each on 32 vCPUs (AMD EPYC).", "r²SCAN single point with optical matrix elements, in VASP, 6 runs (207 atoms): 1,593 to 3,221 s each on 32 vCPUs (AMD EPYC, Intel Xeon).", "PBEsol single point with optical matrix elements, in VASP, 6 runs (207 atoms): 1,261 to 2,015 s each on 32 vCPUs (AMD EPYC, Intel Xeon).", "LDA single point with optical matrix elements, in VASP, 6 runs (207 atoms): 1,041 to 2,445 s each on 32 vCPUs (AMD EPYC, Intel Xeon)."]}